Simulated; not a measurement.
{"formula": "NiMn5O4(BO3)2", "space_group": "Pmc2_1", "property": "altermagnetism and spin splitting", "method": {"name": "r²SCAN+U (U = 2.4 eV on Ni and 1.7 eV on Mn)", "program": "dft", "known_error": "Its classing of a given order agreed with a second analysis for all 137 antiferromagnets in our tests, and r²SCAN overstated the largest splitting by 40% in the one metal that we set against photoemission (Yang et al., arXiv:2405.12575)."}, "notes": ["These values belong to the calculated collinear order, which may well not be the real one, and another order would have others.", "The remaining notes are on the crystal's structure and ground state.", "In our tests on oxides, the gap in r²SCAN with a U missed measured ones by 0.5 eV on average, and was about as often too wide as too narrow.", "r²SCAN+U can choose the wrong magnetic order, or give one to a crystal that really has none."], "caution": "The crystal's structure or ground state is in some doubt; see the notes after the results.", "values": {"is_altermagnet": true, "largest_spin_moment_within_a_sphere_μB": 4.18, "wave_type": "d", "mean_splitting_in_the_top_1_eV_of_filled_states_eV": 0.002, "mean_splitting_in_the_bottom_1_eV_of_empty_states_eV": 0.0, "largest_splitting_in_those_filled_states_eV": 0.013, "is_clearly_below_other_sorts_of_order": false, "best_other_order_less_best_altermagnet_meV_per_magnetic_atom": null}, "structure": {"cell": {"a": 3.023, "b": 9.395, "c": 12.841}, "sites": [["Ni", "2a", 0, 0.2521, 0], ["Mn", "2a", 0, 0.2424, 0.4466], ["Mn", "2a", 0, 0.2526, 0.7217], ["Mn", "2b", 0.5, 0.0038, 0.6044], ["Mn", "2b", 0.5, 0.2539, 0.2214], ["Mn", "2b", 0.5, 0.4894, 0.8434], ["B", "2b", 0.5, 0.0307, 0.8606], ["B", "2b", 0.5, 0.4781, 0.5824], ["O", "2a", 0, 0.1305, 0.5824], ["O", "2a", 0, 0.1329, 0.1393], ["O", "2a", 0, 0.3623, 0.8674], ["O", "2a", 0, 0.3732, 0.3038], ["O", "2b", 0.5, 0.1007, 0.767], ["O", "2b", 0.5, 0.1068, 0.9536], ["O", "2b", 0.5, 0.1173, 0.3621], ["O", "2b", 0.5, 0.3735, 0.0773], ["O", "2b", 0.5, 0.4005, 0.4912], ["O", "2b", 0.5, 0.4085, 0.6766]], "relaxed_in": "r²SCAN+U (U = 2.4 eV on Ni and 1.7 eV on Mn)", "starting_structure": "a calculated one from the Materials Project"}, "ground_state": {"method": "r²SCAN+U", "program": "dft", "energy_above_hull_meV_per_atom": 12, "magnetic_order": "antiferromagnetic", "kind_of_order_is_decided_in_this_method": false}, "notes_on_the_results": {"notes": ["In the calculated order, spins are parallel out to 3.27 Å, and opposed in all of the Mn5–Ni pairs at 3.36 Å and in all of the Mn1–Mn3 pairs at 3.38 Å. An element's sites are numbered as they come in the structure. The real crystal's pattern can be another.", "It is an altermagnet, of d-wave type. No translation or inversion takes one spin's atoms to the other's, but a twofold screw rotation does. So the two spins' bands are split, with a sign that changes across two surfaces through Γ. Of the orders that were searched, the best that isn't an altermagnet came out no higher than it. That compares the best order of each sort on the structure and k-points of the search's rougher runs, and so leaves out what each gains by relaxing. An order that alternates from cell to cell is no altermagnet. For each of the 7 distinct ways to double the cell, the one that is most like this order was also run, with no atom moved from this order's own relaxed structure. The lowest of those, which alternates across the (001) planes, lies 1.1 meV per Ni or Mn atom higher.", "The splittings leave out spin–orbit coupling, and are between each band and the same band of the other spin at its k-point. A mean splitting is over a mesh of 251 k-points that is skewed to keep off the planes where symmetry allows no splitting. The largest splitting found in the top 1 eV of the filled states is 0.013 eV, between −0.95 and −0.94 eV from the valence top, at a point near k = (0.28, 0.3, 0.32). Bands are paired in order of energy, which understates a splitting where they cross. Here k is in the reciprocal axes of the conventional cell.", "The remaining notes are on the crystal's structure and ground state.", "Another structure of this formula, one from the Materials Project in space group Pmc2_1, which starts out like the crystal and relaxes to a lower minimum, lies 9 meV per atom below the crystal.", "The magnetic order is undecided, since the lowest states are too close to rank with confidence.", "The gap depends on the order: in r²SCAN+U and on the same k-points, another state, with a net moment of 21.0 μB per formula unit, has a gap that is 0.16 eV narrower."]}, "run_times": {"this_property": ["r²SCAN+U single point with band energies (36 atoms, 108 k-points, bands at 125 k-points, spin-polarised): 4.6 min on 16 vCPUs (Intel Xeon).", "r²SCAN+U single point, 8 runs (spin-polarised): from 78 s (36 atoms, 80 k-points) to 3.2 min (72 atoms, 40 k-points) on 16 vCPUs (Intel Xeon), summing to 18 min.", "Together these used 6.0 vCPU-hours."]}}